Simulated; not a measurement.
{"material": "AlN with Zn on 8.33% of the cation sites and Si on 8.33% of the cation sites, as a (0001) film at -3% biaxial strain", "series": ["AlN with 4 X on cation sites and 4 Si on cation sites, in a cell of 48 formula units, as a film at -3% strain: the element X changes", "AlN with 4 Zn on cation sites and 4 X on cation sites, in a cell of 48 formula units, as a film at -3% strain: the element X changes", "AlN with 4 Zn on cation sites and 4 Si on cation sites, in a cell of 48 formula units, as a film: the strain changes", "AlN with n Zn on cation sites and n Si on cation sites, in a cell of 48 formula units, as a film at -3% strain: the number n changes"], "method": "Plane-wave PAW DFT in our DFT code, with static nuclei, in a neutral periodic cell of 48 formula units, Al40Zn4Si4N48. Structures were searched with the learned potential PET-MAD, which also proposed the steps, and relaxed on r²SCAN+rVV10's forces at the k-point (¼, ¼, ¼). Values in r²SCAN, PBEsol and LDA are each relaxed again in that functional, on its own lattice, and HSE06's are single points on the r²SCAN+rVV10 structures. Energies, gaps and charges are taken on four k-points that include Γ, after a search for lower electronic states, which also tries spin in the main method, and in the others if the gap is narrow. A gap is between the last filled and the first empty level there, a defect's included. The smooth cutoff is centred at 570 eV, or 510 eV in HSE06. The film is a bulk cell with no surfaces, whose plane is held at this strain from the same composition's stress-free wurtzite phase (positive is tensile). Its height is free. The cations are in one fixed quasi-random arrangement. Coordinations are Hoppe's effective ones, with their weighted bond lengths. The dopants' and vacancies' sites aren't searched again in the reversed state, so it can differ in energy. Uniform reversal is a climbing elastic band on which the columns of atoms along c are held in step. The atoms are otherwise free. A barrier is its top over the starting state. That top wasn't tested for a second unstable direction, so a lower way may lie beside it. The polarisation is half the charge that a reversal moves along c, by Berry phases. Those phases, and the images' and the reversed state's energies, are at (¼, ¼, ¼). The steepest slope is the field along c at which the band's own path would run downhill throughout. Nothing is relaxed in a field, so it only estimates the intrinsic coercive field. Real films switch by nuclei and moving walls, at lower fields. The free path holds no atoms, and its barrier depends on the cell's size. It was searched with PET-MAD, on which its way between the saddles rests. The other methods have only the saddle that is highest in the main one.", "known_errors": ["The checks against measurements give mean differences, for r²SCAN+rVV10 unless another method is named. Our marks were set beforehand. A value's is in brackets, and changes between compositions or stresses have to be within 50% of their size, with 80% going the right way.", "The polarisation, against the remanent one of AlScN, AlBN, AlYN, AlGdN, GaScN and ZnMgO films: 7% off on 15 values (mark 10%); the changes are 37% off; 6 of 6 go the right way. This met our marks.", "The steepest slope of a uniform reversal's energy against its polarisation, in stress-free cells, against alloy films' coercive fields: 4.0 times as large on 9 values (mark 50%). This missed our marks. In clamped AlScN it's 6 times. Films switch by nuclei and moving walls.", "That slope's relative changes, against those of coercive fields: the changes are 39% off; 12 of 14 go the right way. This met our marks.", "Barriers have no measured values. Other dopants weren't checked, nor the effects of vacancies.", "VASP's r²SCAN+rVV10 differs by 1% on 6 barriers (of 228 meV per formula unit on average).", "In undoped crystals, on 24 barriers (of 409 meV per formula unit on average), the differences from the RPA are 3% for r²SCAN+rVV10, 4% for r²SCAN, 8% for PBEsol, 4% for LDA and 2% for HSE06.", "The free path is searched twice, the second time harder, and the lower sound one is kept. ", "Our DFT code warns that the Berry phases' mesh is coarse, but 2×2×4 k-points changed 7 polarisations by 0.2% at most.", "Another quasi-random arrangement of the dopants changed 12 uniform barriers by 4% on average, and 19 meV per formula unit at most."], "starting_state": {"r²SCAN+rVV10": {"a_A": 3.008, "c_A": 5.069, "c_over_a": 1.685, "mean_u": 0.3724, "least_and_most_buckling_of_a_column_A": [0.57, 0.72], "volume_per_cation_site_A3": 19.85, "by_element": {"Al": {"coordination": 3.9, "bond_A": 1.855, "bader_charge_e": 2.5}, "Zn": {"coordination": 4.0, "bond_A": 1.979, "bader_charge_e": 1.1}, "Si": {"coordination": 4.0, "bond_A": 1.757, "bader_charge_e": 3.17}, "N": {"coordination": 3.9, "bond_A": 1.851, "bader_charge_e": -2.44}}, "mean_stress_in_the_plane_GPa": -16.0}, "gap_eV": {"r²SCAN+rVV10": 4.02, "HSE06": 4.87}}, "uniform_reversal": {"by the layered hexagonal structure": {"motion": "Each buckled layer flattens, and buckles the other way.", "barrier_meV_per_formula_unit": {"r²SCAN+rVV10": 691.0, "r²SCAN": 685.3, "PBEsol": 650.9, "LDA": 672.0, "HSE06": 688.5}, "polarisation_uC_per_cm2": {"r²SCAN+rVV10": 151.2, "r²SCAN": 150.6, "PBEsol": 150.5, "LDA": 153.2}, "steepest_slope_as_a_field_there_and_back_MV_per_cm": {"r²SCAN+rVV10": [55.5, 56.4], "r²SCAN": [56.2, 57.7], "PBEsol": [51.4, 52.3], "LDA": [53.4, 54.3]}, "reversed_state's_energy_meV_per_formula_unit": {"r²SCAN+rVV10": 0.9, "r²SCAN": 0.9, "PBEsol": 0.7, "LDA": 0.7}, "r²SCAN+rVV10": {"anions'_mean_travel_against_the_cations_A": 1.293, "effective_charge_of_an_anion_over_that_travel_e": -2.9, "images": {"charge_switched_uC_per_cm2": [0.0, 6.2, 21.5, 46.6, 78.1, 114.1, 152.5, 189.2, 223.7, 254.7, 280.2, 296.1, 302.4], "energy_meV_per_formula_unit": [0.0, 24.4, 112.2, 279.6, 480.7, 635.6, 691.2, 639.4, 493.3, 295.4, 120.5, 26.8, 0.9], "largest_force_left_eV_per_A": 0.05}}, "top": {"r²SCAN+rVV10": {"a_A": 3.008, "c_A": 4.81, "c_over_a": 1.599, "mean_u": 0.5005, "least_and_most_buckling_of_a_column_A": [-0.01, 0.01], "volume_per_cation_site_A3": 18.84, "by_element": {"Al": {"coordination": 3.2, "bond_A": 1.767, "bader_charge_e": 2.52}, "Zn": {"coordination": 3.1, "bond_A": 1.843, "bader_charge_e": 1.07}, "Si": {"coordination": 3.1, "bond_A": 1.657, "bader_charge_e": 3.17}, "N": {"coordination": 3.2, "bond_A": 1.763, "bader_charge_e": -2.45}}, "mean_stress_in_the_plane_GPa": -48.9}, "gap_eV": {"r²SCAN+rVV10": 3.64, "HSE06": 4.38}}}}, "lowest_free_path_found": {"search": "PET-MAD relaxed 10 paths, towards 1 reversed state. The one that was kept, by its r²SCAN+rVV10 top, began as the route by the layered hexagonal structure, taken by single columns. It has 22 high summits in PET-MAD, of which r²SCAN+rVV10 refined 1.", "barrier_meV_per_formula_unit": {"r²SCAN+rVV10": 97.5, "r²SCAN": 92.6, "PBEsol": 95.8, "LDA": 100.4, "HSE06": 92.9}, "r²SCAN+rVV10": {"barrier_eV_per_cell": 4.68, "barrier_over_the_lowest_uniform_one": 0.14, "columns_at_the_top": {"under a fifth of the way": 13, "on their way": 1, "over four fifths of the way": 10}}, "top": {"r²SCAN+rVV10": {"a_A": 3.008, "c_A": 5.181, "c_over_a": 1.723, "mean_u": 0.482, "least_and_most_buckling_of_a_column_A": [-0.75, 0.76], "volume_per_cation_site_A3": 20.29, "by_element": {"Al": {"coordination": 3.9, "bond_A": 1.848, "bader_charge_e": 2.51}, "Zn": {"coordination": 3.8, "bond_A": 1.966, "bader_charge_e": 1.09}, "Si": {"coordination": 4.0, "bond_A": 1.749, "bader_charge_e": 3.18}, "N": {"coordination": 3.8, "bond_A": 1.843, "bader_charge_e": -2.44}}, "mean_stress_in_the_plane_GPa": -16.8}, "gap_eV": {"r²SCAN+rVV10": 3.71, "HSE06": 4.52}}}, "changes": {"from": "AlN with Zn on 8.33% of the cation sites and Si on 8.33% of the cation sites, as a (0001) film at 0% biaxial strain", "the barrier to uniform reversal by the layered hexagonal structure, in meV per formula unit": {"r²SCAN+rVV10": 235.0, "r²SCAN": 225.2, "PBEsol": 235.4, "LDA": 247.2, "HSE06": 234.1, "methods_agree_on_the_sign": "yes"}, "the barrier on the lowest free path found, in meV per formula unit": {"r²SCAN+rVV10": 6.8, "r²SCAN": 5.6, "PBEsol": 8.4, "LDA": 9.2, "HSE06": 5.6, "methods_agree_on_the_sign": "yes"}, "the polarisation that reverses by the layered hexagonal structure, in μC/cm²": {"r²SCAN+rVV10": 14.7, "r²SCAN": 14.4, "PBEsol": 15.0, "LDA": 15.5, "methods_agree_on_the_sign": "yes"}}, "r²SCAN+rVV10_structure_at_the_top_by_the_layered_hexagonal_structure": {"cell_A": [[9.023, 0.0, 0.0], [0.0, 10.419, 0.0], [0.0, 0.0, 9.62]], "fractional_positions": {"Al": "0.0072 0.9993 0.9932; 0.1692 0.2457 0.9930; 0.9932 0.1705 0.2176; 0.1662 0.4247 0.1943; 0.9949 0.0020 0.4429; 0.1638 0.2595 0.4378; 0.0047 0.1619 0.7188; 0.1653 0.4072 0.7408; 0.9985 0.5040 0.9459; 0.1643 0.7554 0.9424; 0.0004 0.6662 0.2424; 0.1717 0.9115 0.2433; 0.0026 0.4959 0.4931; 0.1726 0.7444 0.4899; 0.0002 0.6681 0.7016; 0.1661 0.9250 0.6888; 0.3318 0.0014 0.9801; 0.4940 0.2522 0.9638; 0.3379 0.1654 0.2441; 0.4988 0.4229 0.2046; 0.5041 0.2554 0.4639; 0.3296 0.1631 0.6821; 0.3359 0.5002 0.9362; 0.5042 0.7505 0.9384; 0.5012 0.9103 0.2156; 0.4938 0.7472 0.4976; 0.4999 0.9269 0.7173; 0.8376 0.2521 0.9466; 0.6647 0.1705 0.1921; 0.6682 0.0016 0.4495; 0.8311 0.2452 0.4907; 0.6650 0.1591 0.7388; 0.8353 0.4140 0.7183; 0.6649 0.5025 0.9329; 0.8344 0.7431 0.9568; 0.8288 0.9120 0.1932; 0.6607 0.4940 0.5072; 0.8326 0.7566 0.4855; 0.6692 0.6713 0.7007; 0.8345 0.9205 0.7457", "Zn": "0.3413 0.9976 0.4582; 0.4998 0.4050 0.7365; 0.3316 0.6720 0.7485; 0.6618 0.9987 0.9763", "Si": "0.3345 0.6646 0.1907; 0.3344 0.5012 0.5003; 0.8311 0.4205 0.2202; 0.6649 0.6635 0.2451", "N": "0.0001 0.9968 0.2179; 0.1678 0.2558 0.2204; 0.9985 0.1714 0.4456; 0.1766 0.4259 0.4678; 0.9989 0.9997 0.7187; 0.1654 0.2468 0.7111; 0.9976 0.1679 0.9912; 0.1657 0.4160 0.9661; 0.9897 0.4963 0.2225; 0.1771 0.7412 0.2268; 0.9979 0.6641 0.4701; 0.1592 0.9116 0.4619; 0.0042 0.5004 0.7175; 0.1610 0.7572 0.7065; 0.0045 0.6666 0.9744; 0.1678 0.9158 0.9712; 0.3327 0.0001 0.2076; 0.5007 0.2559 0.2246; 0.3306 0.1759 0.4593; 0.4899 0.4264 0.4551; 0.3309 0.0012 0.7317; 0.5006 0.2368 0.7040; 0.3328 0.1681 0.9678; 0.5015 0.4214 0.9849; 0.3309 0.5093 0.2156; 0.5015 0.7325 0.2210; 0.3353 0.6549 0.4606; 0.5100 0.9038 0.4425; 0.3269 0.4974 0.7209; 0.5059 0.7581 0.7167; 0.3328 0.6674 0.9786; 0.4916 0.9073 0.9908; 0.6687 0.0034 0.2248; 0.8281 0.2657 0.2118; 0.6670 0.1687 0.4629; 0.8326 0.4143 0.4910; 0.6711 0.9970 0.7009; 0.8356 0.2449 0.7265; 0.6667 0.1766 0.9677; 0.8328 0.4199 0.9480; 0.6759 0.5044 0.2259; 0.8226 0.7422 0.2258; 0.6667 0.6628 0.4770; 0.8341 0.9180 0.4633; 0.6694 0.5041 0.7155; 0.8356 0.7525 0.7172; 0.6658 0.6647 0.9694; 0.8418 0.9104 0.9757"}}, "run_times": ["one route's r²SCAN+rVV10 relaxations and elastic bands in our DFT code, with starts and steps from PET-MAD (96 atoms): 1,013 s on 8 vCPUs (Intel Xeon).", "a search for paths with PET-MAD, and its r²SCAN+rVV10 saddles in our DFT code, 2 runs (96 atoms): 2,690 to 4,922 s each on 16 vCPUs (AMD EPYC).", "r²SCAN+rVV10 single points in our DFT code, with a search for lower electronic states and Bader charges (96 atoms): 363 s on 8 vCPUs (Intel Xeon).", "the phases, bands and saddle relaxed again in r²SCAN, in our DFT code, with steps from PET-MAD (96 atoms): 978 s on 8 vCPUs (Intel Xeon).", "r²SCAN single points in our DFT code, with a search for lower electronic states (96 atoms): 75 s on 8 vCPUs (Intel Xeon).", "the phases, bands and saddle relaxed again in PBEsol, in our DFT code, with steps from PET-MAD (96 atoms): 571 s on 8 vCPUs (AMD EPYC).", "PBEsol single points in our DFT code, with a search for lower electronic states (96 atoms): 85 s on 8 vCPUs (Intel Xeon).", "the phases, bands and saddle relaxed again in LDA, in our DFT code, with steps from PET-MAD (96 atoms): 530 s on 8 vCPUs (AMD EPYC).", "LDA single points in our DFT code, with a search for lower electronic states (96 atoms): 72 s on 8 vCPUs (Intel Xeon).", "HSE06 single points in our DFT code, with a search for lower electronic states (96 atoms): 23 s on one H100.", "r²SCAN+rVV10 single points in our DFT code, with a search for lower electronic states and Berry phases (96 atoms): 241 s on 8 vCPUs (Intel Xeon).", "r²SCAN single points in our DFT code, with a search for lower electronic states and Berry phases (96 atoms): 166 s on 8 vCPUs (AMD EPYC).", "PBEsol single points in our DFT code, with a search for lower electronic states and Berry phases (96 atoms): 511 s on 8 vCPUs (Intel Xeon).", "LDA single points in our DFT code, with a search for lower electronic states and Berry phases (96 atoms): 68 s on 8 vCPUs (AMD EPYC)."]}